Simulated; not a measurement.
{"fragment": "B", "formula": "B", "covered_by": "F*, 12 in the cell, or 10.7 a nm²", "face": "Mo(110)", "about": "Part of a network of reactions for the thermal atomic layer deposition of Mo on itself. The slab was cut from the crystal at rev-vdW-DF2's lattice (a = 3.149 Å), and is 6.7 Å thick, with its lowest 50% of atoms held. In rev-vdW-DF2's tests of this slab with Cl, CO and an adatom, a finer k-mesh than the energies' moved an energy of adsorption by up to 0.03 eV (1.5%), a wider cell (where the site was the same) by 0.02 eV (0.8%), and more held layers by 0.02 eV (0.9%), where the percentages are of those energies' mean size. ", "method": "Plane-wave PAW DFT in our DFT code. rev-vdW-DF2 made the structures and vibrations, from starts that learned potentials proposed, and r²SCAN+rVV10, optB88-vdW and RPBE are single points on those structures. optB88-vdW is close kin to rev-vdW-DF2, so their agreement shows little. RPBE has no dispersion, so it binds large fragments too weakly, to the slab and to each other. A star marks what is adsorbed. Energies are electronic, with no zero-point energy unless they say so. PET-MAD ran with D3 dispersion. The slab is Mo64, with its lowest 32 atoms held, in a cell of 1.12 nm² by 22.5 Å, with a dipole correction. Its k-mesh is 2×2 shifted for structures and 3×3 for energies, which are extrapolated from a Gaussian smearing of 0.2 eV. Each energy had a search for lower electronic states. rev-vdW-DF2's also tested for a magnet, and the other methods have spin only where it found one. In a bond or a structure the slab's atoms are marked (s) and the layer's (l), and z is from the slab's highest atom under the layer alone. Atoms count as bonded within 1.22 times the sum of their covalent radii plus 0.1 Å, and hollows of different stacking aren't told apart. Wavenumbers are with the slab held still, so by the reduced mass the stretch of a bond to one of its atoms is too low, by up to about half where that atom is much the lighter. The layer is held still too, so the stretch of a heavy atom's bond to one of its light atoms can be several times too low. The layer's copies are spectators, and whatever the equation names is added to them. Every structure has that same count, which stay whole on the slab but are arranged anew, and its energy is taken against the layer alone, as its own search arranged it, which needn't be the lowest way. What is added can squeeze the spectators into the rest of a small cell, which can cost more than on a wide face at this coverage. Only a metal atom that is added, bare or in a complex, may bond to spectators, and not if one of its ligands is their like. Any other bond to one counts as another species, and so as another step. Whether such a layer would form, or last at a process's temperature, isn't tested here.", "the_layer_alone_in_rev-vdW-DF2": {"copies_by_their_bonds": {"F to 3 Mo": 8, "F to 2 Mo": 4}}, "known_errors": ["Against 9 binding energies of H, O and small molecules on Ru, Rh and Ir, derived from measurements, the mean absolute error was 0.33 eV (29% of the mean size) in rev-vdW-DF2, 0.49 (43%) in r²SCAN+rVV10, 0.33 (29%) in optB88-vdW and 0.29 (25%) in RPBE. In rev-vdW-DF2, all of them were too strong. RPBE's error is mostly that of NH₃ and two alkanes, which it binds too weakly or not at all. In rev-vdW-DF2, 7 differences between them of over 0.2 eV (0.61 on average) were 25% off, and 100% had the right sign. So rev-vdW-DF2 missed our pass mark (0.2 eV and 25%, with differences under 50% off and 85% right in sign). Trends between faces are barely tested. No measured case had a halogen, a precursor or a large ligand, or was on Mo or a compound.", "No measured case had B, Si, P, a bare cluster or a C–C scission, and the error in an energy of formation grows with each atom.", "That check is of clean faces. Among spectators only two values were checked, water's binding among O on Ru and CO's barrier to burning among O on Rh (with 0.44 of a layer, against the measured 0.5), and the mean absolute error was 0.18 eV (20% of the mean size) in rev-vdW-DF2, 0.33 (37%) in r²SCAN+rVV10, 0.18 (21%) in optB88-vdW and 0.27 (30%) in RPBE. These are too few for a pass.", "A lower arrangement may exist. A fragment that is no step's reactant has seldom had such a start.", "Of 161 random states and tops on covered faces, a search twice as long from another seed found one lower by over 0.1 eV for 29 (18%), by 1.12 eV at most, and only a higher one for 25. It found one for 1 of the 2 that had none.", "In 14 random cases with no spin in the narrower cells, VASP's r²SCAN+rVV10 gave the saddles' heights over their two ends within 0.008 eV of this program's on average (1.0% of their mean size), and 0.04 eV at worst."], "search": "The learned potential PET-MAD relaxed 56 starts, and then 32 changes to the lowest. Another learned potential relaxed the lowest again. DFT relaxed 5 of the proposed structures.", "reaction": "BH3(g) → B* + 1.5 H2(g)", "its_energy_eV": {"covered": {"rev-vdW-DF2": -0.71, "r²SCAN+rVV10": -0.81, "optB88-vdW": -0.48, "RPBE": -0.36, "range": "0.45 eV, 76% of their mean size (0.33 eV without RPBE)", "signs": "agree"}, "clean": {"rev-vdW-DF2": -0.97, "r²SCAN+rVV10": -1.07, "optB88-vdW": -0.84, "RPBE": -0.77}}, "rise_from_the_clean_face_eV": {"rev-vdW-DF2": 0.26, "r²SCAN+rVV10": 0.26, "optB88-vdW": 0.36, "RPBE": 0.41, "range": "0.15 eV, 47% of their mean size (0.10 eV without RPBE)", "signs": "agree"}, "in_rev-vdW-DF2": {"bonded": "B to 5 Mo", "bonded_on_the_clean_face": "B to 4 Mo", "bonds_to_the_slab_Å": {"B1–Mo(s)": [2.01, 2.02, 2.15, 2.18, 2.34]}, "bader_charge_e": -0.83, "work_function_eV": {"the_layer_alone": 5.59, "with_it": 5.68}, "wavenumbers_cm-1": "323 618 832", "to_the_nearest_spectators_Å": ["B1–F(l) 3.13", "B1–F(l) 3.30", "B1–F(l) 3.76"], "structure_Å": "B1 0.00 0.00 0.13; Mo(s) 0.00 0.04 -2.21; Mo(s) -1.72 1.24 -0.22; Mo(s) -1.07 -1.70 0.19; Mo(s) 1.21 1.61 0.12; Mo(s) 1.77 -1.22 -0.22; F(l) 2.56 1.00 1.62; F(l) -0.19 -2.93 1.64; F(l) -2.63 -2.30 1.53"}, "run_times": ["a search for a fragment's layers with the learned potential PET-MAD (90 atoms): 5,253 s on 16 vCPUs (AMD EPYC).", "anneals by molecular dynamics, and relaxations with a learned potential, and not DFT (76 atoms): 202 s on one shared H100.", "relaxations with a learned potential, and not DFT, 2 runs (76 to 77 atoms): 2 s each on one shared H100.", "rev-vdW-DF2 relaxation of a slab in our DFT code, 10 runs (76 to 77 atoms): 44 to 407 s each on 16 vCPUs (AMD EPYC, Intel Xeon).", "rev-vdW-DF2 single point on a slab in our DFT code, with a search for lower electronic states, 3 runs (76 to 77 atoms): 23 to 613 s each on 16 vCPUs (AMD EPYC, Intel Xeon).", "a search for a fragment's poses with the learned potential PET-MAD (65 atoms): 39 s on 16 vCPUs (AMD EPYC).", "a search for a fragment's poses among spectators with the learned potential PET-MAD (77 atoms): 207 s on 16 vCPUs (AMD EPYC).", "r²SCAN+rVV10 single point on a slab in our DFT code, with a search for lower electronic states, 2 runs (76 to 77 atoms): 183 to 325 s each on 16 vCPUs (Intel Xeon).", "optB88-vdW single point on a slab in our DFT code, with a search for lower electronic states, 2 runs (76 to 77 atoms): 45 to 95 s each on 16 vCPUs (AMD EPYC, Intel Xeon).", "RPBE single point on a slab in our DFT code, with a search for lower electronic states, 2 runs (76 to 77 atoms): 31 to 45 s each on 16 vCPUs (AMD EPYC).", "rev-vdW-DF2 force constants of an adsorbate by finite differences in our DFT code (77 atoms): 280 s on 16 vCPUs (Intel Xeon)."]}